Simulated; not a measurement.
{"formula": "CoAs3", "space_group": "Im-3", "property": "the elastic constants, and the bulk, shear and Young's moduli", "method": {"name": "small strains, starting from the crystal as relaxed in PBE+D3", "program": "our DFT code", "run_in": "PBE+D3", "as_run": ["Our DFT code strained the relaxed crystal, in PBE+D3."], "in_general": "The cell is strained slightly along each independent direction, its atoms are relaxed, and the elastic constants are read from the stresses, in the ground state's own method and magnetic order. The moduli are Hill's means for a dense polycrystal at 0 K. They say how a perfect crystal gives at first, and nothing of when it yields or breaks. Our DFT code, VASP or ABINIT gives the forces and stresses, and our own scripts fit the constants to them. Outside our DFT code they also relax the atoms, and they correct VASP's stress for its cutoff."}, "notes": ["Our DFT code strained the relaxed crystal, in PBE+D3."], "structure": {"cell": {"a": 8.169}, "sites": [["Co", "8c", 0.25, 0.25, 0.25], ["As", "24g", 0, 0.1517, 0.3412]], "relaxed_in": "PBE+D3", "starting_structure": "a measured one from the Crystallography Open Database"}, "values": {"bulk_modulus_in_GPa": 125, "shear_modulus_in_GPa": 90, "Young's_modulus_in_GPa": 218}, "notes_on_the_results": {"notes": ["Elastic constants in GPa (atoms relaxed under strains of about 2%): C₁₁ = 265, C₁₂ = 55.5, C₄₄ = 81.5.", "A polycrystal, by Hill's mean: bulk modulus 125 GPa, shear modulus 90.2 GPa, Young's modulus 218 GPa, Poisson's ratio 0.21."]}, "run_times": {"this_calculation": ["Our DFT code, PBE+D3 relaxation in a fixed cell for the elastic constants, 2 runs (16 atoms, 10×10×10 k-mesh, 5 steps): 2.0 to 2.1 min each on 16 vCPUs (AMD EPYC)."]}}